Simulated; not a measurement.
{"formula": "YIr2CuB", "space_group": "P4/mmm", "property": "Mössbauer parameters", "of": {"nucleus": "193Ir"}, "method": {"name": "r²SCAN", "program": "dft", "known_error": "These runs use's own PAW data, which differ from the ground state's."}, "notes": ["Spin–orbit coupling is left out, which can move the gradients at and beside Ir. In our tests it moved some heavy elements' by next to nothing, and Bi's in Bi₂Se₃ by over half.", "The line was fitted to shifts from −2.26 to +0.26 mm/s, so one outside that range may be further off."], "values": {"sites": {"Ir": {"isomer_shift_mm_per_s": 0.28, "quadrupole_splitting_mm_per_s": 4.02, "Vzz_1e21_V_per_m2": 23.7, "asymmetry": 0.79, "Vzz_axis": "along c"}}}, "structure": {"cell": {"a": 4.186, "c": 4.168}, "sites": [["Y", "1a", 0, 0, 0], ["Ir", "2e", 0, 0.5, 0.5], ["Cu", "1c", 0.5, 0.5, 0], ["B", "1d", 0.5, 0.5, 0.5]], "relaxed_in": "r²SCAN", "starting_structure": "a calculated one from the Alexandria database"}, "ground_state": {"method": "r²SCAN", "program": "dft", "energy_above_hull_meV_per_atom": 106, "magnetic_order": "none"}, "notes_on_the_results": {"notes": ["The parameters are for atoms at rest. Velocities are for the γ ray of 73 keV. The splitting has the sign of eQVzz, for the ground level's tabulated quadrupole moment Q of +751 mb (Stone, IAEA, INDC(NDS)-0833, 2021).", "By Löwdin's projections in the DFT code, Ir's d orbitals hold 8.03 electrons, and dxy + dx²−y² − (dxz + dyz)/2 − dz² is −0.35, with z along the axis of Vzz. These counts move charge from anions to cations, so they compare only between sites with like neighbours, and to about 0.03 electron. A positive imbalance makes Vzz more positive, but uneven p orbitals, which aren't counted, often outweigh it.", "The isomer shift is against Ir metal, from the density at the nucleus by a straight line that is fitted to the measured shifts of 7 sites. So few sites make the known error itself unsure, and five of them are complex ions, which we calculated in salts of our own choice."]}, "run_times": {"this_property": ["r²SCAN single point with electric field gradients (5 atoms, 5,200 k-points): 31 s on 4 vCPUs (Intel Xeon).", "r²SCAN single point with electric field gradients on a coarser k-mesh as a check (5 atoms, 2,420 k-points): 25 s on 4 vCPUs (Intel Xeon).", "r²SCAN single point (5 atoms, 1,152 k-points): 9 s on 4 vCPUs (AMD EPYC).", "Together these used 4.3 vCPU-minutes."]}}